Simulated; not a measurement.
{"formula": "HAsTeO5", "space_group": "P2_1/c", "property": "orbital make-up of the electronic states", "method": {"name": "r²SCAN+rVV10, with Löwdin's projections of the states", "program": "our DFT code", "known_error": "In our tests on 61 crystals, our DFT code and VASP agreed within 0.05 eV on a centre and 1 point on a share nine times in ten, but another choice of orbitals often changes a share by 10 to 60% of itself, and typically moves a centre by 0.1 eV, or by 0.3 for an early metal's d and 0.7 for a metal's p."}, "notes": ["Our DFT code projects the states on free atoms' orbitals, made orthogonal by Löwdin's method, and our own script averages over energy, so counts and shares are approximate.", "A shell's centre is the mean energy of the middle 80% of its filled states, over all its element's atoms, and its marks are the means around their 10% and 90% points. Its count includes its share of the bonds, so a formally empty shell has one too.", "What a shell has below the lowest energy that is counted, as in the 2s bands of N, O and F, is left out, so its count can be short.", "Energies are from the valence-band top, and states are counted down to −12 eV, or −17 for As 4s and Te 5s. A shell may have gaps between its marks, so its centre is a mean and needn't be a level. Weight in a distant band can pull a mark far out, and the centre too.", "The shares of the highest filled and the lowest empty state are means over any states that are degenerate with them. Those within 0.3 eV can differ, since a flatter band nearby can outweigh that state.", "The rest of the states lies in shells that aren't named, such as most elements' outer s, or in no orbital, as between the atoms.", "These states are calculated without spin–orbit coupling, which would split Te 5p.", "The remaining notes are on the crystal's structure and ground state.", "The gap in r²SCAN+rVV10 is typically 20 to 30% too narrow, by our tests."], "caution": "The crystal's structure or ground state is in some doubt; see the notes after the results.", "structure": {"cell": {"a": 6.237, "b": 4.695, "c": 13.865, "beta": 93.67}, "sites": [["H", "4e", 0.2519, 0.1035, 0.4442], ["As", "4e", 0.1462, 0.6644, 0.3863], ["Te", "4e", 0.3574, 0.6498, 0.6763], ["O", "4e", 0.1065, 0.0723, 0.0937], ["O", "4e", 0.1364, 0.6719, 0.7751], ["O", "4e", 0.2349, 0.5937, 0.9716], ["O", "4e", 0.3155, 0.1123, 0.8964], ["O", "4e", 0.4327, 0.229, 0.2116]], "relaxed_in": "r²SCAN+rVV10", "starting_structure": "a calculated one from the Materials Project"}, "values": {"filled_shells": {"H 1s": {"electrons_per_atom": 0.3, "centre_eV": -7.15, "lower_mark_eV": -9.7, "upper_mark_eV": -4.1}, "As 4s": {"electrons_per_atom": 0.5, "centre_eV": -9.29, "lower_mark_eV": -11.0, "upper_mark_eV": -5.8}, "As 4p": {"electrons_per_atom": 1.2, "centre_eV": -5.28, "lower_mark_eV": -7.5, "upper_mark_eV": -2.6}, "Te 5s": {"electrons_per_atom": 1.5, "centre_eV": -8.14, "lower_mark_eV": -11.6, "upper_mark_eV": -0.5}, "Te 5p": {"electrons_per_atom": 1.8, "centre_eV": -4.79, "lower_mark_eV": -7.8, "upper_mark_eV": -1.0}, "O 2p": {"electrons_per_atom": 5.0, "centre_eV": -2.99, "lower_mark_eV": -7.3, "upper_mark_eV": -0.9}}, "shares_within_0.3_eV_of_the_valence_band_top_percent": {"O 2p": 72, "Te 5s": 13, "Te 5p": 10, "As 4p": 1, "the rest": 3}, "shares_within_0.3_eV_of_the_conduction_band_bottom_percent": {"Te 5p": 51, "O 2p": 19, "As 4s": 9, "As 4p": 2, "H 1s": 1, "Te 5s": 1, "the rest": 16}, "shares_of_the_highest_filled_state_percent": {"O 2p": 74, "Te 5s": 13, "Te 5p": 10, "As 4p": 1, "the rest": 3}, "shares_of_the_lowest_empty_state_percent": {"Te 5p": 37, "O 2p": 21, "As 4s": 21, "H 1s": 3, "As 4p": 1, "the rest": 18}}, "ground_state": {"method": "r²SCAN+rVV10", "program": "our DFT code", "energy_above_hull_meV_per_atom": 0, "magnetic_order": "none"}, "notes_on_the_results": {"notes": ["The remaining notes are on the crystal's structure and ground state.", "Learned potentials relaxed some other structures of this formula and put them higher, and DFT didn't calculate them, so one may still be lower."]}, "run_times": {"this_property": ["Our DFT code, r²SCAN+rVV10 single point with density of states (32 atoms, 72 k-points, 432-point k-mesh for the density of states): 69 s on 16 vCPUs (AMD EPYC)."]}}